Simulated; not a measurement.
{"formula": "Cu6GeSi", "space_group": "P4/mmm", "property": "plasma frequency and Fermi velocity", "method": {"name": "r²SCAN", "program": "The DFT code and BoltzTraP2 26.3.1", "known_error": "In our tests on 28 metals, its plasma frequencies missed the measured ones by 13% in the median and were mostly too high, most of all in the magnets Fe and FeSn, at 1.7 and 2.6 times the measured."}, "notes": ["BoltzTraP2 interpolated the bands from 3402 irreducible k-points. The sums over the Fermi surface are at 300 K, without spin–orbit coupling. The plasma frequency is Drude's, unscreened. All electrons are taken to have one mean free path λ, which isn't calculated. Correlations that make electrons heavier are left out."], "values": {"plasma_frequency_eV": 7.83, "rms_fermi_velocity_1e5_m_per_s": 9.65, "resistivity_times_mean_free_path_1e-16_ohm_m2": 8.07, "lowest_plasma_frequency_eV": 7.65, "highest_plasma_frequency_eV": 7.92, "resistivity_times_mean_free_path_along_best_axis_1e-16_ohm_m2": 7.89, "resistivity_times_mean_free_path_along_worst_axis_1e-16_ohm_m2": 8.45}, "structure": {"cell": {"a": 3.635, "c": 7.271}, "sites": [["Cu", "1a", 0, 0, 0], ["Cu", "1b", 0, 0, 0.5], ["Cu", "4i", 0, 0.5, 0.258], ["Ge", "1c", 0.5, 0.5, 0], ["Si", "1d", 0.5, 0.5, 0.5]], "relaxed_in": "r²SCAN", "starting_structure": "a calculated one from the Alexandria database"}, "ground_state": {"method": "r²SCAN", "program": "dft", "energy_above_hull_meV_per_atom": 48, "magnetic_order": "none"}, "notes_on_the_results": {"notes": ["The plasma frequency is 7.92 eV in the ab plane and 7.65 along c, with a root mean square of 7.83. On their own k-mesh, these sums have 0.30 states per eV and atom at the Fermi level.", "The resistivity times λ is 7.89 × 10⁻¹⁶ Ω m² in the ab plane and 8.45 along c, with a harmonic mean of 8.07."]}, "run_times": {"this_property": ["r²SCAN single point with band energies, 2 runs (8 atoms, 486 k-points): 14 s (bands at 90 k-points) and 23 s (bands at 196 k-points) on 4 vCPUs (AMD EPYC).", "r²SCAN single point with band energies, 10 runs (8 atoms, 486 k-points): from 9 s (bands at 637 k-points) to 19 s (bands at 1,134 k-points) on 16 vCPUs (AMD EPYC), summing to 2.2 min.", "BoltzTraP2, band interpolation and Boltzmann transport, 4 runs (8 atoms, 5 bands): from 9 s (90 irreducible k-points) to 23 s (1,274 irreducible k-points) on 4 vCPUs (AMD EPYC), summing to 53 s.", "BoltzTraP2, band interpolation and Boltzmann transport (8 atoms, 5 bands, 3,402 irreducible k-points): 56 s on 32 vCPUs (AMD EPYC).", "Together these used 71 vCPU-minutes."]}}